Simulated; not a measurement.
{"formula": "K3Ti2NbO8", "space_group": "P-3m1", "property": "electric field gradients and quadrupole couplings", "method": {"name": "r²SCAN", "program": "dft", "known_error": "In our tests on 74 crystals, 83 quadrupole couplings of various elements lay typically 10% from the measured ones, and within 25% four times in five, though small ones can be far off."}, "notes": ["The gradients are for atoms at rest. Vzz is the tensor's principal value of largest size. A coupling is the size of eQVzz/h, for the isotope's tabulated quadrupole moment Q (Stone, IAEA, INDC(NDS)-0833, 2021). A site's number counts its element's sites in the structure's order.", "The remaining notes are on the crystal's structure and ground state.", "In a wide-gap oxide of Ti, V, Nb, Ta, Mo or W, the gap in r²SCAN is typically 0 to 15% below the measured edge of absorption, by our tests."], "caution": "Some of these results are doubtful; see the notes after them.", "values": {"sites": {"K1": {"Vzz_1e21_V_per_m2": -1.15, "asymmetry": 0.0, "isotope": "39K", "quadrupole_coupling_size_MHz": 1.68, "highest_NQR_line_MHz": 0.838}, "K2": {"Vzz_1e21_V_per_m2": -1.0, "asymmetry": 0.0, "isotope": "39K", "quadrupole_coupling_size_MHz": 1.46, "highest_NQR_line_MHz": 0.73}, "Ti": {"Vzz_1e21_V_per_m2": -4.73, "asymmetry": 0.0, "isotope": "49Ti", "quadrupole_coupling_size_MHz": 28.2, "highest_NQR_line_MHz": 6.05}, "Nb": {"Vzz_1e21_V_per_m2": -1.19, "asymmetry": 0.0, "Vzz_axis": "along c", "isotope": "93Nb", "quadrupole_coupling_size_MHz": 9.2, "highest_NQR_line_MHz": 1.53}, "O1": {"Vzz_1e21_V_per_m2": -1.7, "asymmetry": 0.0, "isotope": "17O", "quadrupole_coupling_size_MHz": 1.06, "highest_NQR_line_MHz": 0.317}, "O2": {"Vzz_1e21_V_per_m2": 1.61, "asymmetry": 0.96, "isotope": "17O", "quadrupole_coupling_size_MHz": 0.995, "highest_NQR_line_MHz": 0.265}}}, "structure": {"cell": {"a": 5.798, "c": 7.435}, "sites": [["K", "1a", 0, 0, 0], ["K", "2d", "1/3", "2/3", 0.3159], ["Ti", "2d", "1/3", "2/3", 0.7502], ["Nb", "1b", 0, 0, 0.5], ["O", "2d", "1/3", "2/3", 0.9776], ["O", "6i", 0.1609, 0.8391, 0.6562]], "relaxed_in": "r²SCAN", "starting_structure": "a calculated one from the Alexandria database"}, "ground_state": {"method": "r²SCAN", "program": "dft", "energy_above_hull_meV_per_atom": 57, "magnetic_order": "none"}, "notes_on_the_results": {"notes": ["By Löwdin's projections, Nb's d orbitals hold 3.05 electrons, and dxy + dx²−y² − (dxz + dyz)/2 − dz² is −0.01, with z along the axis of Vzz. These counts move charge from anions to cations, so they compare only between sites with like neighbours, and to about 0.03 electron. A positive imbalance makes Vzz more positive, but uneven p orbitals, which aren't counted, often outweigh it.", "Where the asymmetry is near 1, Vzz's sign and axis say little."]}, "run_times": {"this_property": ["r²SCAN single point with electric field gradients (14 atoms, 240 k-points): 12 s on 4 vCPUs (Intel Xeon).", "r²SCAN single point (14 atoms, 240 k-points): 19 s on 4 vCPUs (Intel Xeon).", "Together these used 2.1 vCPU-minutes."]}}